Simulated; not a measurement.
{"material": "amorphous Sb₂₉Ge₁₈S₃₁Te₂₂", "family": "selector and phase-change alloys", "design": {"base": "Sb", "second": "Te", "second_percent": 22, "third": "S", "third_percent": 31, "fourth": "Ge", "fourth_percent": 18}, "nominal_atomic_percent": {"Ge": 18.0, "S": 31.0, "Sb": 29.0, "Te": 22.0}, "method": "One cell of this glass, which learned potentials quenched from the melt and DFT then relaxed. One cell's values scatter about the glass's. The melts were cooled under a load, which was chosen to bring six trial glasses near their measured densities. So fast a quench leaves more disorder than a real glass has, and the composition may really crystallise or unmix. VASP then calculated the cells in r²SCAN+rVV10 at one k-point, without spin. A cell counts as relaxed if no force is over 0.15 eV/Å. A learned potential proposes how the ions follow a strain or a field, and directions in which it slides are pinned. That can leave one cell's modulus a fifth too high. The moduli are Voigt's averages, an upper bound. Neighbours are counted within 0.4 Å of the sum of their covalent radii but not across four-membered rings, and their means are over the atoms. The mean bond length averages each kind of bond's median. The formation energy is from the elements' crystals and molecules, whose runs had their own cutoff and k-meshes, with no correction. The electrons' responses are plain r²SCAN's. The spectrum is of independent electrons on a finer mesh, with the empty bands raised by HSE06's shift. Tauc's line is fitted where α is 100,000 to 400,000 per cm. The index is at 1550 nm, from that spectrum alone. The index leaves out the defects' absorption, below the Tauc gap or under 0.25 eV in r²SCAN. A nearly gapless cell's index can be a fifth from the others'.", "check_against_measurements": {"summary": "Against measurements on chalcogenide films and glasses, this method's mean error, and its root-mean-square error in a change, were: density 3% low and 4% (32 cases, and 1 with no value); Young's modulus 14% low and 20% (32 cases); index 7% high and 11% (18 cases); dielectric constant κ 4% high and 24% (8 cases, and 2 with no value); Tauc gap 22% low and 29% (27 cases). Over amorphous materials of all sorts, they were 1% high and 2% for 50 bond lengths, and 1% high and 13% for 53 coordination numbers. Between like materials the Tauc gap did no better than predicting no change. There were too few cases to judge dielectric constant κ. No formation energy or thermal conductivity was compared.", "properties": {"density": {"bar": "met", "least_change_taken_as_resolved": "10%"}, "Young's modulus": {"bar": "missed, with an error in a change of 20%, against a bar of 13% and 44% for predicting no change", "least_change_taken_as_resolved": "22%"}, "refractive index": {"bar": "missed, with an error in a change of 11%, against a bar of 3.5% and 22% for predicting no change", "least_change_taken_as_resolved": "13%"}, "mean bond length": {"bar": "missed, with an error in a change of 2.7% among films, against a bar of 2% and 22% for predicting no change", "least_change_taken_as_resolved": "4%"}, "mean coordination number": {"bar": "missed, with an error in a change of 13% (15% among films), against a bar of 10% and 69% for predicting no change", "least_change_taken_as_resolved": "17%"}}, "failed": {"Tauc gap, between like materials": "an error in a change of 29%, against a bar of 9% and 24% for predicting no change"}}, "atoms_in_the_cell": {"Ge": 18, "S": 32, "Sb": 30, "Te": 22}, "density_g_per_cm3": 4.801, "youngs_modulus_gpa": 18.622, "mean_coordination": 2.706, "mean_bond_length_angstrom": 2.591, "formation_energy_ev_per_atom": -0.098, "static_dielectric_constant": 31.933, "refractive_index": 3.822, "tauc_gap_ev": 0.953, "bulk_modulus_gpa": 17.224, "shear_modulus_gpa": 7.055, "electronic_dielectric_constant": 13.843, "hse06_gap_between_levels_at_gamma_ev": 0.865, "failures": [], "structure_from_the_learned_potential": {"cubic_cell_side_angstrom": 14.341, "positions_angstrom": {"Ge": [[6.011, 4.808, 5.379], [11.41, 11.481, 0.492], [1.017, 3.469, 6.286], [2.098, 11.828, 10.948], [8.333, 13.427, 6.444], [0.054, 10.308, 13.476], [6.873, 6.12, 1.606], [0.18, 6.891, 13.42], [2.324, 6.512, 5.786], [10.895, 9.746, 2.215], [3.277, 8.686, 12.857], [6.169, 12.776, 3.614], [2.928, 1.535, 4.305], [1.72, 0.435, 10.474], [5.422, 1.6, 12.241], [0.663, 1.248, 2.025], [13.561, 8.075, 4.827], [7.745, 12.638, 12.051]], "S": [[2.529, 13.088, 9.169], [3.779, 10.451, 11.335], [3.032, 4.369, 5.778], [1.908, 13.55, 12.453], [8.361, 12.745, 4.316], [4.835, 0.524, 0.29], [13.61, 12.015, 0.334], [1.716, 3.008, 2.943], [11.53, 7.088, 5.027], [13.131, 5.248, 12.867], [10.613, 13.476, 1.119], [14.334, 8.819, 6.801], [13.087, 8.541, 13.854], [6.857, 11.939, 14.183], [9.745, 7.248, 14.04], [1.126, 5.973, 0.896], [5.98, 7.743, 0.328], [2.049, 9.998, 0.045], [3.454, 1.948, 10.492], [6.716, 9.954, 6.432], [5.467, 13.582, 11.372], [12.315, 7.769, 9.705], [5.434, 10.748, 3.013], [0.288, 6.037, 4.859], [1.719, 1.342, 6.451], [1.631, 10.597, 3.94], [7.749, 1.257, 6.729], [5.571, 7.037, 5.748], [1.592, 7.348, 11.795], [3.614, 9.255, 7.912], [8.334, 5.06, 4.801], [8.622, 9.905, 2.128]], "Sb": [[10.182, 8.833, 6.284], [11.916, 5.684, 8.163], [11.154, 0.778, 13.665], [5.447, 1.722, 5.818], [8.253, 9.257, 13.982], [12.325, 9.626, 8.086], [9.102, 2.81, 4.096], [13.418, 0.632, 7.031], [9.529, 0.062, 9.877], [6.868, 11.815, 8.06], [9.328, 2.782, 8.85], [4.485, 12.629, 13.418], [4.232, 10.23, 5.122], [6.958, 14.177, 1.388], [2.541, 4.198, 11.33], [5.595, 6.681, 12.321], [0.657, 8.796, 2.623], [13.635, 4.288, 0.743], [7.448, 3.865, 0.209], [8.393, 7.431, 3.404], [5.796, 8.108, 8.015], [13.432, 3.637, 4.399], [1.986, 7.264, 8.37], [13.575, 1.452, 9.965], [9.381, 8.127, 10.371], [11.949, 13.652, 11.248], [10.87, 7.013, 1.959], [3.319, 7.787, 3.653], [8.214, 5.291, 12.109], [14.182, 12.438, 3.936]], "Te": [[0.264, 12.422, 6.687], [4.738, 5.223, 2.908], [9.463, 10.694, 9.072], [0.372, 1.946, 13.878], [0.395, 4.518, 8.589], [11.33, 3.261, 6.266], [11.607, 10.918, 4.432], [6.278, 2.218, 3.115], [8.446, 0.916, 12.764], [10.019, 3.586, 1.498], [2.323, 13.732, 2.745], [10.808, 13.405, 7.36], [4.216, 4.192, 13.591], [12.811, 0.925, 3.433], [8.94, 6.645, 7.981], [4.687, 13.234, 5.811], [6.754, 9.13, 11.049], [11.218, 4.107, 10.427], [6.93, 3.522, 10.253], [14.188, 10.658, 10.917], [4.164, 5.593, 9.383], [10.398, 10.921, 12.541]]}}, "structure_relaxed_by_dft": {"cubic_cell_side_angstrom": 14.489, "positions_angstrom": {"Ge": [[6.021, 4.942, 5.363], [11.618, 11.623, 0.499], [0.954, 3.607, 6.368], [2.202, 11.985, 11.087], [8.421, 13.375, 6.561], [0.112, 10.348, 13.572], [6.918, 6.174, 1.644], [0.206, 6.956, 13.504], [2.38, 6.648, 5.747], [11.069, 9.879, 2.207], [3.379, 8.796, 12.992], [6.218, 12.753, 3.698], [2.962, 1.601, 4.386], [1.819, 0.437, 10.611], [5.362, 1.75, 12.363], [0.677, 1.32, 2.084], [13.689, 8.143, 4.948], [7.833, 12.853, 12.149]], "S": [[2.602, 13.25, 9.288], [3.857, 10.58, 11.468], [2.981, 4.448, 5.844], [2.001, 13.726, 12.576], [8.404, 12.684, 4.43], [5.002, 0.493, 0.377], [13.824, 12.079, 0.27], [1.746, 3.069, 2.994], [11.643, 7.21, 5.171], [13.384, 5.268, 12.848], [10.936, 13.666, 1.126], [14.462, 9.045, 6.857], [13.22, 8.604, 13.832], [6.989, 12.052, 14.272], [9.912, 7.296, 14.22], [0.979, 6.068, 0.934], [6.012, 7.755, 0.321], [2.083, 9.998, 0.042], [3.48, 2.018, 10.531], [6.813, 10.035, 6.59], [5.57, 13.756, 11.519], [12.444, 7.825, 9.739], [5.437, 10.739, 3.017], [0.238, 6.122, 5.043], [1.659, 1.465, 6.65], [1.497, 10.72, 4.06], [7.922, 1.087, 6.771], [5.442, 7.177, 5.704], [1.712, 7.376, 11.955], [3.656, 9.346, 8.02], [8.377, 5.264, 4.814], [8.766, 10.041, 2.033]], "Sb": [[10.306, 9.002, 6.342], [12.004, 5.785, 8.239], [11.34, 0.764, 13.714], [5.603, 1.53, 6.026], [8.433, 9.35, 14.105], [12.475, 9.735, 8.183], [9.14, 2.958, 4.162], [13.699, 0.715, 7.163], [9.664, 0.092, 9.948], [7.005, 11.777, 8.281], [9.388, 2.868, 8.966], [4.675, 12.788, 13.601], [4.001, 10.178, 4.939], [7.069, 14.276, 1.569], [2.544, 4.286, 11.373], [5.661, 6.683, 12.503], [0.445, 8.955, 2.72], [13.696, 4.342, 0.628], [7.49, 3.913, 0.305], [8.48, 7.509, 3.396], [5.835, 8.169, 7.99], [13.54, 3.74, 4.423], [2.102, 7.388, 8.412], [13.841, 1.442, 10.104], [9.4, 8.213, 10.454], [12.131, 13.771, 11.243], [10.985, 7.109, 1.963], [3.124, 7.819, 3.417], [8.307, 5.288, 12.367], [14.315, 12.635, 3.994]], "Te": [[0.217, 12.606, 6.769], [4.849, 5.171, 2.905], [9.573, 10.828, 9.265], [0.393, 1.968, 14.064], [0.292, 4.619, 8.667], [11.354, 3.311, 6.212], [11.744, 11.026, 4.473], [6.196, 2.046, 3.272], [8.653, 0.928, 12.907], [10.077, 3.659, 1.557], [2.336, 13.946, 2.784], [10.886, 13.517, 7.423], [4.108, 4.178, 13.714], [12.992, 1.032, 3.546], [9.005, 6.775, 8.02], [4.698, 13.305, 5.809], [6.77, 9.081, 11.074], [11.242, 4.225, 10.526], [7.012, 3.552, 10.483], [14.479, 10.707, 10.995], [4.209, 5.636, 9.459], [10.498, 11.036, 12.754]]}}, "run_times": ["melt and quench on a learned NEP in LAMMPS, and an anneal on PET-MAD-S 1.6, 6 runs (96 to 102 atoms): 700 to 1,169 s each on 4 vCPUs (AMD EPYC, Intel Xeon).", "r²SCAN+rVV10 relaxation in VASP, 6 runs (96 to 102 atoms): 509 to 1,140 s each on 16 vCPUs (AMD EPYC, Intel Xeon).", "r²SCAN response to a field in VASP, with no result, 2 runs: 82 to 11,116 s each on 16 vCPUs (AMD EPYC, Intel Xeon).", "r²SCAN+rVV10 elastic constants in VASP, 6 runs (96 to 102 atoms): 814 to 1,877 s each on 16 vCPUs (AMD EPYC).", "HSE06 levels in VASP, 4 runs (96 to 102 atoms): 146 to 293 s each on 16 vCPUs (AMD EPYC, Intel Xeon).", "r²SCAN optical spectrum in VASP, 4 runs (96 to 102 atoms): 396 to 796 s each on 16 vCPUs (AMD EPYC, Intel Xeon).", "r²SCAN response to a field in VASP, 2 runs (98 to 102 atoms): 2,841 to 3,384 s each on 16 vCPUs (AMD EPYC).", "r²SCAN+rVV10 force constants in VASP, 2 runs (98 to 102 atoms): 651 to 781 s each on 16 vCPUs (AMD EPYC)."]}